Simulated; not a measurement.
{"formula": "CuNpI6", "space_group": "C2/m", "property": "relaxed structure and formation energy", "method": {"name": "r²SCAN+U+rVV10 (U = 3 eV on Cu)", "program": "dft", "known_error": "On oxides, oxysalts and halides of mono- and divalent Cu in our tests, each left out of the fit of its elements' energies, it missed measured formation enthalpies by 0.02 eV per atom on average. Its competing phases and elements may have used any of our builds."}, "notes": ["A learned potential took the relaxation's first steps, and DFT finished it. No distortion of lower symmetry was looked for, except any that an order of spins or orbitals brings, so the crystal may be unstable against one.", "The energies of the metals with a U, and of O₂, F₂ and Cl₂, each have a shift that is fitted to measured formation enthalpies.", "A label such as I1 counts that element's sites, in the structure's order.", "The formation energy is relative to Cu's fitted energy, α-Np and solid I₂.", "Our list of phases has no other structure of this formula, so none was compared.", "A partly filled 5f shell has several states in r²SCAN, and a calculation can end in one that is up to 0.1 eV per atom above the lowest, with another gap and another ranking of the magnetic orders.", "The moments on neptunium are the spins alone, without the orbital moment, which opposes the spin and is usually as large or larger. The real moments on neptunium, and their order, may be quite different, or they may vanish.", "Neptunium has no stable isotope, so this crystal is radioactive.", "The calculation leaves out spin–orbit coupling, which may narrow its gap.", "r²SCAN+U+rVV10 can choose the wrong magnetic order, or give one to a crystal that really has none."], "caution": "Some of these results are doubtful; see the notes after them.", "values": {"formation_energy_eV_per_atom": -0.724, "energy_above_hull_meV_per_atom": 85, "band_gap_eV": 0.27, "gap_is_direct": false, "least_direct_gap_eV": 0.45, "density_g_per_cm3": 5.73, "volume_Å3_per_atom": 38.48, "magnetic_order": "ferrimagnetic", "kind_of_order_is_decided_in_this_method": false, "net_moment_μB_per_formula_unit": 2.0, "dimensions_of_bonding": 2, "is_polar": false, "nearest_neighbours_Å": {"Cu–I": 2.69, "Np–I": 2.92}, "neighbours": {"Cu": "6 I (4 at 2.69 and 2 at 3.24 Å) [CuI₆ octahedron, uneven bonds, angles 85 to 95°]", "Np": "6 I (2 at 2.92 and 4 at 3.02 Å) [NpI₆ octahedron, angles 82 to 98°]", "I1": "1 Np at 2.92 Å and 1 Cu at 3.24 Å", "I2": "1 Cu at 2.69 Å and 1 Np at 3.02 Å"}, "lowest_mixture_of_other_formulas": [{"formula": "NpI3", "space_group": "Cmcm", "share_of_atoms": 0.5, "formation_energy_eV_per_atom": -1.425, "structure_is_from": "the Materials Project"}, {"formula": "Cu4I5", "space_group": "I-4", "share_of_atoms": 0.281, "formation_energy_eV_per_atom": -0.343, "structure_is_from": "OQMD"}, {"formula": "I2", "share_of_atoms": 0.219}], "energy_above_that_mixture_meV_per_atom": 85}, "structure": {"cell": {"a": 7.386, "b": 12.168, "c": 7.425, "beta": 112.71}, "sites": [["Cu", "2a", 0, 0, 0], ["Np", "2d", 0, 0.5, 0.5], ["I", "4i", 0.2667, 0, 0.7404], ["I", "8j", 0.217, 0.1623, 0.227]], "relaxed_in": "r²SCAN+U+rVV10 (U = 3 eV on Cu)", "before_relaxation": {"source": "a guess, made by putting other elements into a known structure and scaling its cell", "space_group": "C2/m", "cell": {"a": 7.706, "b": 14.448, "c": 7.717, "beta": 114.78}, "sites": [["Cu", "2a", 0, 0, 0], ["Np", "2d", 0, 0.5, 0.5], ["I", "4i", 0.2736, 0, 0.7273], ["I", "8j", 0.2357, 0.1442, 0.2365]]}}, "notes_on_the_results": {"notes": ["The hull is built from a list of measured and predicted phases of these elements, in the same method. Most of those were relaxed by a learned potential and then loosely by DFT, which in a few left the potential's cell as it was. Where a further search of such a phase's structure and magnetic order ended lower and lowers the hull, that result counts.", "Through its 6 I, Cu shares edges with 2 Np, and corners with 2 Np. Through its 6 I, Np shares edges with 2 Cu, and corners with 2 Cu.", "The strongest bonds, judged by their lengths, form layers, and the shortest contact between those is I–I at 4.11 Å.", "The magnetic order is undecided, since the states that were compared may fill their orbitals differently.", "Occupations of the d shells' natural orbitals, out of 1 for each spin, with U = 3 eV on Cu: Cu, majority 1.00 × 4, 0.99 and minority 1.00 × 3, 0.99, 0.74.", "The electrons with a U may settle in several states, and this is the lowest that a search found in this cell.", "The band gap is indirect, from Γ to a point near k = (0, 0.5, 0.5). Both edges of the gap belong to the majority spin. The least direct gap within one spin lies at a point near k = (0, 0.44, 0). r²SCAN puts the filled 5f levels of neptunium too high and the empty ones too low, so the real gap may be much wider than r²SCAN's, as it was by 1.5 to 2 eV in our tests of three dioxides. Here k is in the reciprocal axes of the conventional cell.", "Its bands and formation energy have no values with spin–orbit coupling, since the further runs for that didn't find the crystal's gap again, even without the coupling. In r²SCAN+U+rVV10 their gaps are 0.22 eV with it and none without it, on their own k-mesh."]}, "run_times": {"relaxation_and_ground_state": ["The learned potential PET-OMat, first guess at the structure, which DFT may not use (8 atoms): 8 s on 4 vCPUs (AMD EPYC).", "r²SCAN+U+rVV10 single point, 6 runs (8 atoms, spin-polarised): from 52 s (3×3×3 k-mesh, light settings) to 2.4 min (4×4×4 k-mesh, light settings) on 4 vCPUs (Intel Xeon), summing to 11 min.", "r²SCAN+U+rVV10 single point, 10 runs (spin-polarised): from 35 s (8 atoms, 4×4×4 k-mesh, light settings) to 5.9 min (16 atoms, 72 k-points) on 16 vCPUs (Intel Xeon), summing to 16 min.", "r²SCAN+U+rVV10 relaxation, 7 runs (spin-polarised): from 5.1 min (8 atoms, 135 k-points, 8 steps) to 19 min (16 atoms, 32 k-points, 11 steps) on 16 vCPUs (Intel Xeon), summing to 65 min.", "r²SCAN+U+rVV10 relaxation, 2 runs (16 atoms, spin-polarised): 6.8 min (72 k-points, 2 steps) and 15 min (32 k-points, 11 steps) on 32 vCPUs (Intel Xeon).", "r²SCAN+U+rVV10 search for the lowest filling of the orbitals (8 atoms, 8 k-points, spin-polarised, light settings): 52 s on 4 vCPUs (Intel Xeon).", "r²SCAN+U+rVV10 single point with band energies, 7 runs (8 atoms, spin-polarised): from 61 s (36 k-points, bands at 18 k-points) to 7.2 min (288 k-points, bands at 91 k-points) on 16 vCPUs (Intel Xeon), summing to 26 min.", "r²SCAN+U+rVV10+SOC single point with band energies, 2 runs (8 atoms, 36 k-points): 3.1 min (bands at 18 k-points) and 11 min (with a search for the band edges over many further k-points) on 16 vCPUs (Intel Xeon).", "Together these used 45 vCPU-hours."]}}